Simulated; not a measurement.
{"formula": "Mg2ZnAl", "space_group": "Pmmm", "property": "plasma frequency and Fermi velocity", "method": {"name": "r²SCAN", "program": "The DFT code and BoltzTraP2 26.3.1", "known_error": "In our tests on 28 metals, its plasma frequencies missed the measured ones by 13% in the median and were mostly too high, most of all in the magnets Fe and FeSn, at 1.7 and 2.6 times the measured."}, "notes": ["BoltzTraP2 interpolated the bands from 8096 irreducible k-points. The sums over the Fermi surface are at 300 K, without spin–orbit coupling. The plasma frequency is Drude's, unscreened. All electrons are taken to have one mean free path λ, which isn't calculated. Correlations that make electrons heavier are left out."], "caution": "The crystal's structure or ground state is in some doubt; see the notes after the results.", "structure": {"cell": {"a": 2.983, "b": 4.128, "c": 5.91}, "sites": [["Mg", "2q", 0, 0, 0.246], ["Zn", "1f", 0.5, 0.5, 0], ["Al", "1h", 0.5, 0.5, 0.5]], "relaxed_in": "r²SCAN", "starting_structure": "a calculated one from the Alexandria database"}, "values": {"plasma_frequency_eV": 8.54, "rms_fermi_velocity_1e5_m_per_s": 12.3, "resistivity_times_mean_free_path_1e-16_ohm_m2": 8.62, "lowest_plasma_frequency_eV": 8.24, "highest_plasma_frequency_eV": 8.71, "resistivity_times_mean_free_path_along_best_axis_1e-16_ohm_m2": 8.24, "resistivity_times_mean_free_path_along_worst_axis_1e-16_ohm_m2": 9.04}, "ground_state": {"method": "r²SCAN", "program": "dft", "energy_above_hull_meV_per_atom": 66, "magnetic_order": "none"}, "notes_on_the_results": {"notes": ["The plasma frequency is 8.71 eV along c, 8.67 along b and 8.24 along a, with a root mean square of 8.54. On their own k-mesh, these sums have 0.34 states per eV and atom at the Fermi level.", "The resistivity times λ is 8.24 × 10⁻¹⁶ Ω m² along b, 8.60 along c and 9.04 along a, with a harmonic mean of 8.62.", "The remaining notes are on the crystal's structure and ground state.", "The crystal's relaxation began in space group P2/m with 4 atoms in the primitive cell, and ended within 0.03 Å of the higher symmetry of space group Pmmm.", "Another structure of this formula, one from Alexandria in space group Pm, lies 20 meV per atom below the crystal."]}, "run_times": {"this_property": ["r²SCAN single point with band energies, 6 runs (4 atoms, 600 k-points): from 7 s (bands at 184 k-points) to 12 s (bands at 320 k-points) on 4 vCPUs (Intel Xeon), summing to 60 s.", "r²SCAN single point with band energies, 6 runs (4 atoms, 600 k-points): from 5 s (bands at 1,122 k-points) to 17 s (bands at 2,699 k-points) on 16 vCPUs (Intel Xeon), summing to 64 s.", "BoltzTraP2, band interpolation and Boltzmann transport, 4 runs (4 atoms, 5 bands): from 7 s (184 irreducible k-points) to 54 s (3,060 irreducible k-points) on 4 vCPUs (AMD EPYC), summing to 77 s.", "BoltzTraP2, band interpolation and Boltzmann transport (4 atoms, 5 bands, 8,096 irreducible k-points): 3.9 min on 32 vCPUs (Intel Xeon).", "Together these used 2.5 vCPU-hours."]}}